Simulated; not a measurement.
{"formula": "Ho3CuSnS7", "space_group": "P6_3", "property": "electric field gradients and quadrupole couplings", "method": {"name": "r²SCAN", "program": "our DFT code", "known_error": "In our tests on 74 crystals, 83 quadrupole couplings of various elements lay typically 10% from the measured ones, and within 25% four times in five, though small ones can be far off."}, "notes": ["The gradients are for atoms at rest. Vzz is the tensor's principal value of largest size. A coupling is the size of eQVzz/h, for the isotope's tabulated quadrupole moment Q (Stone, IAEA, INDC(NDS)-0833, 2021). A site's number counts its element's sites in the structure's order.", "Spin–orbit coupling is left out, which can move the gradients at and beside Sn. In our tests it moved some heavy elements' by next to nothing, and Bi's in Bi₂Se₃ by over half.", "Any hyperfine field from the 4f moments of Ho is left out.", "The remaining notes are on the crystal's structure and ground state.", "Ho is calculated as trivalent, with its 4f electrons held in the core, so their moment and levels are left out. Its PAW file is pslibrary's, regenerated with an added f projector that was set by agreement with VASP.", "r²SCAN puts Cu's and Ag's filled d levels too high, so such a compound's gap is typically 0.6 to 1.1 eV too narrow, and can close.", "The ground state's values with spin–orbit coupling are our DFT code's without it, plus the changes that VASP finds in r²SCAN, since our DFT code can't add it with our PAW files that hold 4f electrons in the core."], "structure": {"cell": {"a": 9.67, "c": 6.24}, "sites": [["Ho", "6c", 0.1542, 0.3603, 0], ["Cu", "2a", 0, 0, 0.1189], ["Sn", "2b", "1/3", "2/3", 0.4354], ["S", "2b", "1/3", "2/3", 0.8172], ["S", "6c", 0.082, 0.5599, 0.2533], ["S", "6c", 0.1178, 0.2621, 0.5842]], "relaxed_in": "r²SCAN", "starting_structure": "a calculated one from the Materials Project"}, "values": {"sites": {"Ho": {"Vzz_1e21_V_per_m2": null}, "Cu": {"Vzz_1e21_V_per_m2": 9.84, "asymmetry": 0.0, "Vzz_axis": "along c", "isotope": "63Cu", "quadrupole_coupling_size_MHz": 52.3, "highest_NQR_line_MHz": 26.2}, "Sn": {"Vzz_1e21_V_per_m2": -3.41, "asymmetry": 0.0}, "S1": {"Vzz_1e21_V_per_m2": 14.1, "asymmetry": 0.0, "isotope": "33S", "quadrupole_coupling_size_MHz": 23.6, "highest_NQR_line_MHz": 11.8}, "S2": {"Vzz_1e21_V_per_m2": 11.1, "asymmetry": 0.11, "isotope": "33S", "quadrupole_coupling_size_MHz": 18.7, "highest_NQR_line_MHz": 9.38}, "S3": {"Vzz_1e21_V_per_m2": 3.01, "asymmetry": 0.41, "isotope": "33S", "quadrupole_coupling_size_MHz": 5.05, "highest_NQR_line_MHz": 2.59}}}, "ground_state": {"method": "r²SCAN", "program": "our DFT code", "energy_above_hull_meV_per_atom": 21, "magnetic_order_without_4f_moments": "none"}, "notes_on_the_results": {"notes": ["In 10²¹ V/m², Vzz comes out as −11.1 (asymmetry 0.18) at Ho. That isn't given as a value, since the 4f electrons are frozen as a round shell, which leaves out their own gradient.", "By Löwdin's projections, Cu's d orbitals hold 9.75 electrons, and dxy + dx²−y² − (dxz + dyz)/2 − dz² is −0.09, with z along the axis of Vzz. These counts move charge from anions to cations, so they compare only between sites with like neighbours, and to about 0.03 electron. A positive imbalance makes Vzz more positive, but uneven p orbitals, which aren't counted, often outweigh it."]}, "run_times": {"this_property": ["Our DFT code, r²SCAN single point with electric field gradients (24 atoms, 96 k-points): 47 s on 4 vCPUs (AMD EPYC).", "Our DFT code, r²SCAN single point (24 atoms, 96 k-points): 68 s on 4 vCPUs (AMD EPYC).", "Together these used 7.7 vCPU-minutes."]}}